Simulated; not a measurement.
{"formula": "Na2Pr4O2Cl9", "space_group": "P2_1/m", "property": "electric field gradients and quadrupole couplings", "method": {"name": "r²SCAN", "program": "our DFT code", "known_error": "In our tests on 74 crystals, none a known magnet or with a U, 83 quadrupole couplings lay typically 10% from the measured ones, but small ones can be far off, and in four salts with nearly degenerate d orbitals Fe's Mössbauer splittings were mostly 1.6 to 3 times too large."}, "notes": ["The gradients are for atoms at rest. Vzz is the tensor's principal value of largest size. A coupling is the size of eQVzz/h, for the isotope's tabulated quadrupole moment Q (Stone, IAEA, INDC(NDS)-0833, 2021). A site's number counts its element's sites in the structure's order.", "The gradients are those of the magnetic state, whose order, uneven filling of the orbitals or slight distortion can give a site a gradient or an asymmetry that the structure's symmetry forbids. Where it makes a site's atoms differ, the largest is given. An NQR line leaves out the hyperfine field of that order, which would split it.", "Any hyperfine field from the 4f moments of Pr is left out.", "The remaining notes are on the crystal's structure and ground state.", "Pr is calculated as trivalent, with its 4f electrons held in the core, so their moment and levels are left out. Its PAW file is pslibrary's, regenerated with an added f projector that was set by agreement with VASP.", "Pr's filled 4f level can really lie above the anions' bands, and narrow the gap greatly.", "r²SCAN can choose the wrong magnetic order, or give one to a crystal that really has none."], "caution": "Some of these results are doubtful; see the notes after them.", "structure": {"cell": {"a": 8.238, "b": 11.588, "c": 9.291, "beta": 106.98}, "sites": [["Na", "4f", 0.2265, 0.0169, 0.4319], ["Pr", "2e", 0.3668, 0.25, 0.7801], ["Pr", "2e", 0.3883, 0.25, 0.1646], ["Pr", "4f", 0.278, 0.5473, 0.9543], ["O", "4f", 0.4467, 0.1191, 0.9856], ["Cl", "2e", 0.3188, 0.25, 0.4581], ["Cl", "2e", 0.7376, 0.25, 0.8574], ["Cl", "2e", 0.7615, 0.25, 0.2472], ["Cl", "4f", 0.0966, 0.0799, 0.684], ["Cl", "4f", 0.1027, 0.0961, 0.121], ["Cl", "4f", 0.5008, 0.5035, 0.7009]], "relaxed_in": "r²SCAN", "starting_structure": "a measured one from the Crystallography Open Database"}, "values": {"sites": {"Na": {"Vzz_1e21_V_per_m2": 0.56, "asymmetry": 0.62, "isotope": "23Na", "quadrupole_coupling_size_MHz": 1.4, "highest_NQR_line_MHz": 0.742}, "Pr1": {"Vzz_1e21_V_per_m2": null}, "Pr2": {"Vzz_1e21_V_per_m2": null}, "Pr3": {"Vzz_1e21_V_per_m2": null}, "O": {"Vzz_1e21_V_per_m2": 0.58, "asymmetry": 0.7, "isotope": "17O", "quadrupole_coupling_size_MHz": 0.358, "highest_NQR_line_MHz": 0.1}, "Cl1": {"Vzz_1e21_V_per_m2": 4.35, "asymmetry": 0.7, "Vzz_axis": "towards a neighbouring Pr", "isotope": "35Cl", "quadrupole_coupling_size_MHz": 8.59, "highest_NQR_line_MHz": 4.63}, "Cl2": {"Vzz_1e21_V_per_m2": 2.54, "asymmetry": 0.57, "Vzz_axis": "along b", "isotope": "35Cl", "quadrupole_coupling_size_MHz": 5.02, "highest_NQR_line_MHz": 2.64}, "Cl3": {"Vzz_1e21_V_per_m2": 2.55, "asymmetry": 0.49, "Vzz_axis": "along b", "isotope": "35Cl", "quadrupole_coupling_size_MHz": 5.03, "highest_NQR_line_MHz": 2.62}, "Cl4": {"Vzz_1e21_V_per_m2": -4.1, "asymmetry": 0.6, "Vzz_axis": "at 72° to its shortest bond (to Na)", "isotope": "35Cl", "quadrupole_coupling_size_MHz": 8.1, "highest_NQR_line_MHz": 4.28}, "Cl5": {"Vzz_1e21_V_per_m2": 4.65, "asymmetry": 0.73, "Vzz_axis": "at 38° to its shortest bond (to Pr)", "isotope": "35Cl", "quadrupole_coupling_size_MHz": 9.18, "highest_NQR_line_MHz": 4.98}, "Cl6": {"Vzz_1e21_V_per_m2": 1.79, "asymmetry": 0.93, "Vzz_axis": "at 76° to its shortest bond (to Na)", "isotope": "35Cl", "quadrupole_coupling_size_MHz": 3.54, "highest_NQR_line_MHz": 2.01}}}, "ground_state": {"method": "r²SCAN", "program": "our DFT code", "energy_above_hull_meV_per_atom": 34, "magnetic_order_without_4f_moments": "ferromagnetic", "kind_of_order_is_decided_in_this_method": false}, "notes_on_the_results": {"notes": ["In 10²¹ V/m², Vzz comes out as −13.8 (asymmetry 0.63) at Pr1, −11.1 (asymmetry 0.79) at Pr2 and +16.5 (asymmetry 0.27) at Pr3. That isn't given as a value, since the 4f electrons are frozen as a round shell, which leaves out their own gradient.", "By Löwdin's projections, Cl1's p orbital along the axis of Vzz holds 1.79 electrons, and the two across it 1.91 each on average; Cl4's p orbital along the axis of Vzz holds 1.92 electrons, and the two across it 1.83 each on average; Cl5's p orbital along the axis of Vzz holds 1.78 electrons, and the two across it 1.87 each on average. These counts move charge from anions to cations, so they compare only between sites with like neighbours, and to about 0.03 electron. In our tests an imbalance of under 0.2 electron followed the gradient poorly.", "Where the asymmetry is near 1, Vzz's sign and axis say little.", "The remaining notes are on the crystal's structure and ground state.", "The magnetic order is undecided, since a rougher run with opposed spins, which are slight within the atomic spheres, ended near or below parallel spins and wasn't followed up.", "Where a spin is spread over several atoms, as here, the gap in r²SCAN was typically about half of HSE06's in our tests."]}, "run_times": {"this_property": ["Our DFT code, r²SCAN single point with electric field gradients (34 atoms, 48 k-points, spin-polarised): 81 s on 16 vCPUs (AMD EPYC).", "Our DFT code, r²SCAN single point (34 atoms, 48 k-points, spin-polarised): 1.8 min on 16 vCPUs (AMD EPYC).", "Together these used 50 vCPU-minutes."]}}